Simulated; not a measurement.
{"series": "A free film of rock salt (Fm-3m) MgO with (100) faces, 8 layers of cations thick, bare", "what_changes": "the strain", "about": "These values are gathered from the members' own records, and the series may have further members that aren't given here. A pair of members is compared in the methods that have both. The methods disagree on it if two put it in opposite orders, each by more than any stated margin, and it's otherwise too close to tell if one is within that margin. Signs are counted likewise. A percentage is null where the mean size is within the margin. Agreement between methods doesn't show that they're right.", "quantities": [{"quantity": "the mean surface energy of its two faces, in J/m²", "methods_and_checks": ["Single points, in VASP unless another code is named, on r²SCAN+rVV10 structures that the learned potential PET-MAD searched, at 0 K with static nuclei. One-shot HSE06 is HSE06's energy and levels on r²SCAN+rVV10's orbitals, without self-consistency. r²SCAN+rVV10's bare surface energies, as means over Wulff shapes, against 17 measured on oxides, nearly all by calorimetry on powders: 28% off on average (our mark is 25%), and 7 are too large in size; the changes between them are 79% off (mark 50%), and 37 of 49 go the right way. This missed our marks. The measurements disagree too: monoclinic ZrO2 has 3.45 J/m² by its heat of solution (Radha et al., 2009), and 1.93 by that of adsorbing water (Drazin and Castro, 2015). r²SCAN+rVV10's shifts of the outer atoms, against 18 from diffraction on TiO2, Al2O3, MgO and ZnO: 64% off on average (our mark is 40%), and 12 are too large in size; 16 of 18 have the right sign. This missed our marks. A search with twice the effort, from another seed, found a lower form, by over 0.02 J/m², in 0 of 40 bare films that keep their phase. The largest gain was 0.00 J/m², or 0% of their mean surface energy. The records give the forms so found, but a film with no such start may have missed as much."], "members": [{"member": "at -2% biaxial strain", "r²SCAN+rVV10": 1.194, "r²SCAN": 0.999, "PBEsol": 0.906, "LDA": 1.101, "one-shot HSE06": 0.877, "HSE06": 0.874}, {"member": "at its crystal's own lattice", "r²SCAN+rVV10": 1.284, "r²SCAN": 1.097, "PBEsol": 1.001, "LDA": 1.194, "one-shot HSE06": 0.98}, {"member": "at +2% biaxial strain", "r²SCAN+rVV10": 1.373, "r²SCAN": 1.193, "PBEsol": 1.09, "LDA": 1.29, "one-shot HSE06": 1.081}, {"member": "with its lattice free", "r²SCAN+rVV10": 1.246, "r²SCAN": 1.071, "PBEsol": 0.999, "LDA": 1.117, "one-shot HSE06": 0.96}], "agreement": {"margin": 0.02, "all methods": {"on_each_member's_sign": {"agree": 4, "disagree": 0}, "on_each_pair's_order": {"agree": 4, "disagree": 0, "too_close_to_tell": 2}}, "r²SCAN against r²SCAN+rVV10": {"on_each_member's_sign": {"agree": 4, "disagree": 0}, "on_each_pair's_order": {"agree": 6, "disagree": 0}, "mean_difference": -0.184, "mean_absolute_difference_as_percent_of_the_mean_size": 14.5, "mean_absolute_difference_in_changes_between_members_as_percent_of_their_mean_size": 11.7}, "PBEsol against r²SCAN+rVV10": {"on_each_member's_sign": {"agree": 4, "disagree": 0}, "on_each_pair's_order": {"agree": 5, "disagree": 0, "too_close_to_tell": 1}, "mean_difference": -0.275, "mean_absolute_difference_as_percent_of_the_mean_size": 21.6, "mean_absolute_difference_in_changes_between_members_as_percent_of_their_mean_size": 21.4}, "LDA against r²SCAN+rVV10": {"on_each_member's_sign": {"agree": 4, "disagree": 0}, "on_each_pair's_order": {"agree": 5, "disagree": 0, "too_close_to_tell": 1}, "mean_difference": -0.0988, "mean_absolute_difference_as_percent_of_the_mean_size": 7.7, "mean_absolute_difference_in_changes_between_members_as_percent_of_their_mean_size": 24.5}, "one-shot HSE06 against r²SCAN+rVV10": {"on_each_member's_sign": {"agree": 4, "disagree": 0}, "on_each_pair's_order": {"agree": 5, "disagree": 0, "too_close_to_tell": 1}, "mean_difference": -0.3, "mean_absolute_difference_as_percent_of_the_mean_size": 23.5, "mean_absolute_difference_in_changes_between_members_as_percent_of_their_mean_size": 18.3}}}, {"quantity": "the film's energy over the compound's usual crystal, in meV per cation", "methods_and_checks": ["Single points, in VASP unless another code is named, on r²SCAN+rVV10 structures that the learned potential PET-MAD searched, at 0 K with static nuclei. One-shot HSE06 is HSE06's energy and levels on r²SCAN+rVV10's orbitals, without self-consistency. r²SCAN+rVV10's bare surface energies, as means over Wulff shapes, against 17 measured on oxides, nearly all by calorimetry on powders: 28% off on average (our mark is 25%), and 7 are too large in size; the changes between them are 79% off (mark 50%), and 37 of 49 go the right way. This missed our marks. The measurements disagree too: monoclinic ZrO2 has 3.45 J/m² by its heat of solution (Radha et al., 2009), and 1.93 by that of adsorbing water (Drazin and Castro, 2015). r²SCAN+rVV10's shifts of the outer atoms, against 18 from diffraction on TiO2, Al2O3, MgO and ZnO: 64% off on average (our mark is 40%), and 12 are too large in size; 16 of 18 have the right sign. This missed our marks. A search with twice the effort, from another seed, found a lower form, by over 0.02 J/m², in 0 of 40 bare films that keep their phase. The largest gain was 0.00 J/m², or 0% of their mean surface energy. The records give the forms so found, but a film with no such start may have missed as much."], "members": [{"member": "at -2% biaxial strain", "r²SCAN+rVV10": 175.1, "r²SCAN": 152.8, "PBEsol": 146.0, "LDA": 151.7, "one-shot HSE06": 138.2, "HSE06": 137.7}, {"member": "at its crystal's own lattice", "r²SCAN+rVV10": 175.6, "r²SCAN": 150.0, "PBEsol": 136.8, "LDA": 163.2, "one-shot HSE06": 134.1}, {"member": "at +2% biaxial strain", "r²SCAN+rVV10": 211.0, "r²SCAN": 182.0, "PBEsol": 161.1, "LDA": 208.0, "one-shot HSE06": 164.1}, {"member": "with its lattice free", "r²SCAN+rVV10": 170.4, "r²SCAN": 146.5, "PBEsol": 136.7, "LDA": 152.8, "one-shot HSE06": 131.3}], "agreement": {"margin": 3.0, "all methods": {"on_each_member's_sign": {"agree": 4, "disagree": 0}, "on_each_pair's_order": {"agree": 3, "disagree": 1, "too_close_to_tell": 2}}, "r²SCAN against r²SCAN+rVV10": {"on_each_member's_sign": {"agree": 4, "disagree": 0}, "on_each_pair's_order": {"agree": 5, "disagree": 0, "too_close_to_tell": 1}, "mean_difference": -25.2, "mean_absolute_difference_as_percent_of_the_mean_size": 13.8, "mean_absolute_difference_in_changes_between_members_as_percent_of_their_mean_size": 17.8}, "PBEsol against r²SCAN+rVV10": {"on_each_member's_sign": {"agree": 4, "disagree": 0}, "on_each_pair's_order": {"agree": 4, "disagree": 0, "too_close_to_tell": 2}, "mean_difference": -37.9, "mean_absolute_difference_as_percent_of_the_mean_size": 20.7, "mean_absolute_difference_in_changes_between_members_as_percent_of_their_mean_size": 55.2}, "LDA against r²SCAN+rVV10": {"on_each_member's_sign": {"agree": 4, "disagree": 0}, "on_each_pair's_order": {"agree": 4, "disagree": 0, "too_close_to_tell": 2}, "mean_difference": -14.1, "mean_absolute_difference_as_percent_of_the_mean_size": 7.7, "mean_absolute_difference_in_changes_between_members_as_percent_of_their_mean_size": 54.3}, "one-shot HSE06 against r²SCAN+rVV10": {"on_each_member's_sign": {"agree": 4, "disagree": 0}, "on_each_pair's_order": {"agree": 4, "disagree": 0, "too_close_to_tell": 2}, "mean_difference": -41.1, "mean_absolute_difference_as_percent_of_the_mean_size": 22.5, "mean_absolute_difference_in_changes_between_members_as_percent_of_their_mean_size": 26.5}}}, {"quantity": "the film's gap, in eV", "methods_and_checks": ["Single points, in VASP unless another code is named, on r²SCAN+rVV10 structures that the learned potential PET-MAD searched, at 0 K with static nuclei. One-shot HSE06 is HSE06's energy and levels on r²SCAN+rVV10's orbitals, without self-consistency. The crystals' ionisation energies in HSE06, one-shot or self-consistent, against 9 from photoemission on oxides and GaN: 7% off on average (our mark is 10%), and 3 are too large in size; the changes between them are 71% off (mark 50%), and 24 of 27 go the right way. This missed our marks. A search with twice the effort, from another seed, found a lower form, by over 0.02 J/m², in 0 of 40 bare films that keep their phase. The largest gain was 0.00 J/m², or 0% of their mean surface energy. The records give the forms so found, but a film with no such start may have missed as much. One-shot gaps are wider than self-consistent ones by 10% in TiO2, 32% in CeO2, and within 5% of them in our other compounds that had both."], "members": [{"member": "at -2% biaxial strain", "r²SCAN+rVV10": 4.35, "one-shot HSE06": 5.19, "HSE06": 5.11}, {"member": "at its crystal's own lattice", "r²SCAN+rVV10": 4.27, "one-shot HSE06": 5.1}, {"member": "at +2% biaxial strain", "r²SCAN+rVV10": 4.15, "one-shot HSE06": 4.97}, {"member": "with its lattice free", "r²SCAN+rVV10": 4.32, "one-shot HSE06": 5.15}], "agreement": {"margin": 0.05, "all methods": {"on_each_member's_sign": {"agree": 4, "disagree": 0}, "on_each_pair's_order": {"agree": 4, "disagree": 0, "too_close_to_tell": 2}}, "one-shot HSE06 against r²SCAN+rVV10": {"on_each_member's_sign": {"agree": 4, "disagree": 0}, "on_each_pair's_order": {"agree": 4, "disagree": 0, "too_close_to_tell": 2}, "mean_difference": 0.83, "mean_absolute_difference_as_percent_of_the_mean_size": 19.4, "mean_absolute_difference_in_changes_between_members_as_percent_of_their_mean_size": 9.2}}}, {"quantity": "the crystal's ionisation energy through the film's faces, as their mean, in eV", "methods_and_checks": ["Single points, in VASP unless another code is named, on r²SCAN+rVV10 structures that the learned potential PET-MAD searched, at 0 K with static nuclei. One-shot HSE06 is HSE06's energy and levels on r²SCAN+rVV10's orbitals, without self-consistency. The crystals' ionisation energies in HSE06, one-shot or self-consistent, against 9 from photoemission on oxides and GaN: 7% off on average (our mark is 10%), and 3 are too large in size; the changes between them are 71% off (mark 50%), and 24 of 27 go the right way. This missed our marks. A search with twice the effort, from another seed, found a lower form, by over 0.02 J/m², in 0 of 40 bare films that keep their phase. The largest gain was 0.00 J/m², or 0% of their mean surface energy. The records give the forms so found, but a film with no such start may have missed as much. One-shot gaps are wider than self-consistent ones by 10% in TiO2, 32% in CeO2, and within 5% of them in our other compounds that had both."], "members": [{"member": "at -2% biaxial strain", "r²SCAN+rVV10": 5.4, "one-shot HSE06": 6.17, "HSE06": 6.0}, {"member": "at its crystal's own lattice", "r²SCAN+rVV10": 5.46, "one-shot HSE06": 6.24}, {"member": "at +2% biaxial strain", "r²SCAN+rVV10": 5.45, "one-shot HSE06": 6.22}, {"member": "with its lattice free", "r²SCAN+rVV10": 5.39, "one-shot HSE06": 6.18}], "agreement": {"margin": 0.05, "all methods": {"on_each_member's_sign": {"agree": 4, "disagree": 0}, "on_each_pair's_order": {"agree": 2, "disagree": 0, "too_close_to_tell": 4}}, "one-shot HSE06 against r²SCAN+rVV10": {"on_each_member's_sign": {"agree": 4, "disagree": 0}, "on_each_pair's_order": {"agree": 2, "disagree": 0, "too_close_to_tell": 4}, "mean_difference": 0.777, "mean_absolute_difference_as_percent_of_the_mean_size": 14.3, "mean_absolute_difference_in_changes_between_members_as_percent_of_their_mean_size": null}}}, {"quantity": "the mean surface stress, in N/m", "methods_and_checks": ["Single points, in VASP unless another code is named, on r²SCAN+rVV10 structures that the learned potential PET-MAD searched, at 0 K with static nuclei. One-shot HSE06 is HSE06's energy and levels on r²SCAN+rVV10's orbitals, without self-consistency. It hasn't been checked against measurements. A search with twice the effort, from another seed, found a lower form, by over 0.02 J/m², in 0 of 40 bare films that keep their phase. The largest gain was 0.00 J/m², or 0% of their mean surface energy. The records give the forms so found, but a film with no such start may have missed as much."], "members": [{"member": "at -2% biaxial strain", "r²SCAN+rVV10": 3.37}, {"member": "at its crystal's own lattice", "r²SCAN+rVV10": 3.45}, {"member": "at +2% biaxial strain", "r²SCAN+rVV10": 3.65}]}]}